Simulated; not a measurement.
{"formula": "AgPdPtO4", "space_group": "Imma", "property": "a calculation that gave no result", "of": {"calculation": "magnetocrystalline anisotropy", "settings": {"functional": "r2SCAN", "self-consistent": false}}, "method": {"name": "magnetocrystalline anisotropy, for the crystal as relaxed in r²SCAN", "program": "dft"}, "notes": ["The remaining notes are on the crystal's structure and ground state.", "r²SCAN can choose the wrong magnetic order, or give one to a crystal that really has none."], "caution": "The crystal's structure or ground state is in some doubt; see the notes after the results.", "structure": {"cell": {"a": 6.041, "b": 6.261, "c": 9.56}, "sites": [["Ag", "4e", 0, 0.25, 0.6456], ["Pd", "4c", 0.25, 0.25, 0.25], ["Pt", "4a", 0, 0, 0], ["O", "8h", 0, 0.0367, 0.2099], ["O", "8i", 0.2137, 0.25, 0.0065]], "relaxed_in": "r²SCAN", "starting_structure": "a calculated one from the Alexandria database"}, "ground_state": {"method": "r²SCAN", "program": "dft", "energy_above_hull_meV_per_atom": 70, "magnetic_order": "antiferromagnetic"}, "notes_on_the_results": {"notes": ["The anisotropy is not settled, since the spins' response to spin–orbit coupling could not be solved in second variation. Self-consistent runs, which don't need that response, weren't made.", "The remaining notes are on the crystal's structure and ground state.", "Without a U, the gap in r²SCAN of a compound with moments on an open d shell can be several times too narrow."]}, "run_times": {"this_calculation": ["r²SCAN single point with force-theorem magnetic anisotropy, stopped by an error (28 atoms, 54 k-points, spin-polarised): 56 s on 16 vCPUs (AMD EPYC).", "r²SCAN single point (28 atoms, 54 k-points, spin-polarised): 30 s on 16 vCPUs (AMD EPYC).", "pymatgen, Ewald sums of magnetic dipoles: 2 s on 4 vCPUs (Intel Xeon).", "Together these used 23 vCPU-minutes."]}}